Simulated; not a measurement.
{"formula": "ZrNbIr6", "space_group": "P4/mmm", "property": "electric field gradients and quadrupole couplings", "method": {"name": "r²SCAN", "program": "dft", "known_error": "These runs use's own PAW data, which differ from the ground state's."}, "notes": ["The gradients are for atoms at rest. Vzz is the tensor's principal value of largest size. A coupling is the size of eQVzz/h, for the isotope's tabulated quadrupole moment Q (Stone, IAEA, INDC(NDS)-0833, 2021). A site's number counts its element's sites in the structure's order.", "Spin–orbit coupling is left out, which can move the gradients at and beside Ir. In our tests it moved some heavy elements' by next to nothing, and Bi's in Bi₂Se₃ by over half."], "caution": "Some of these results are doubtful; see the notes after them.", "structure": {"cell": {"a": 5.558, "c": 3.92}, "sites": [["Zr", "1a", 0, 0, 0], ["Nb", "1c", 0.5, 0.5, 0], ["Ir", "2f", 0, 0.5, 0], ["Ir", "4k", 0.2552, 0.2552, 0.5]], "relaxed_in": "r²SCAN", "starting_structure": "a guess, made by putting other elements into another crystal's structure, and relaxing or resizing it with learned potentials"}, "values": {"sites": {"Zr": {"Vzz_1e21_V_per_m2": -0.11, "asymmetry": 0.0, "isotope": "91Zr", "quadrupole_coupling_size_MHz": 0.465, "highest_NQR_line_MHz": 0.139}, "Nb": {"Vzz_1e21_V_per_m2": 0.23, "asymmetry": 0.0, "isotope": "93Nb", "quadrupole_coupling_size_MHz": 1.76, "highest_NQR_line_MHz": 0.293}, "Ir1": {"Vzz_1e21_V_per_m2": -3.52, "asymmetry": 0.91, "Vzz_axis": "along c", "isotope": "191Ir", "quadrupole_coupling_size_MHz": 69.4, "highest_NQR_line_MHz": 39.2}, "Ir2": {"Vzz_1e21_V_per_m2": -3.74, "asymmetry": 0.06, "Vzz_axis": "at right angles to c", "isotope": "191Ir", "quadrupole_coupling_size_MHz": 73.8, "highest_NQR_line_MHz": 36.9}}}, "ground_state": {"method": "r²SCAN", "program": "dft", "energy_above_hull_meV_per_atom": 0, "magnetic_order": "none"}, "notes_on_the_results": {"notes": ["At Ir2, a coarser mesh of k-points changes the gradient by 8%.", "By Löwdin's projections in the DFT code, Ir1's d orbitals hold 7.90 electrons, and dxy + dx²−y² − (dxz + dyz)/2 − dz² is +0.05, with z along the axis of Vzz; Ir2's d orbitals hold 7.90 electrons, and dxy + dx²−y² − (dxz + dyz)/2 − dz² is +0.05, with z along the axis of Vzz. These counts move charge from anions to cations, so they compare only between sites with like neighbours, and to about 0.03 electron. A positive imbalance makes Vzz more positive, but uneven p orbitals, which aren't counted, often outweigh it.", "The gradient at Ir1 and Ir2 is less sure than the known error says.", "At Zr and Nb, a coarser mesh of k-points may change the gradient by up to a quarter, or by 0.04 × 10²¹ V/m² where it is small.", "Where the asymmetry is near 1, Vzz's sign and axis say little."]}, "run_times": {"this_property": ["r²SCAN single point with electric field gradients (8 atoms, 3,328 k-points): 2.5 min on 4 vCPUs (Intel Xeon).", "r²SCAN single point with electric field gradients on a coarser k-mesh as a check (8 atoms, 1,568 k-points): 60 s on 4 vCPUs (Intel Xeon).", "r²SCAN single point (8 atoms, 784 k-points): 20 s on 4 vCPUs (AMD EPYC).", "Together these used 15 vCPU-minutes."]}}